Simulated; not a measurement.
{"formula": "MgTiRhPd", "space_group": "F-43m", "property": "plasma frequency and Fermi velocity", "method": {"name": "r²SCAN", "program": "The DFT code and BoltzTraP2 26.3.1", "known_error": "In our tests on 28 metals, its plasma frequencies missed the measured ones by 13% in the median and were mostly too high, most of all in the magnets Fe and FeSn, at 1.7 and 2.6 times the measured."}, "notes": ["BoltzTraP2 interpolated the bands from 120 irreducible k-points. The sums over the Fermi surface are at 300 K, without spin–orbit coupling. The plasma frequency is Drude's, unscreened. All electrons are taken to have one mean free path λ, which isn't calculated. Correlations that make electrons heavier are left out."], "structure": {"cell": {"a": 6.221}, "sites": [["Mg", "4a", 0, 0, 0], ["Ti", "4b", 0.5, 0.5, 0.5], ["Rh", "4c", 0.25, 0.25, 0.25], ["Pd", "4d", 0.75, 0.75, 0.75]], "relaxed_in": "r²SCAN", "starting_structure": "a calculated one from the Alexandria database"}, "values": {"plasma_frequency_eV": 4.75, "rms_fermi_velocity_1e5_m_per_s": 4.27, "resistivity_times_mean_free_path_1e-16_ohm_m2": 9.63}, "ground_state": {"method": "r²SCAN", "program": "dft", "energy_above_hull_meV_per_atom": 81, "magnetic_order": "none"}, "notes_on_the_results": {"notes": ["On their own k-mesh, these sums have 0.71 states per eV and atom at the Fermi level."]}, "run_times": {"this_property": ["r²SCAN single point with band energies, 3 runs (4 atoms, 9×9×9 k-mesh): from 7 s (bands at 56 k-points) to 23 s (bands at 320 k-points) on 4 vCPUs (AMD EPYC), summing to 39 s.", "BoltzTraP2, band interpolation and Boltzmann transport, 2 runs (4 atoms, 4 bands): 4 s (56 irreducible k-points) and 4 s (120 irreducible k-points) on 4 vCPUs (Intel Xeon).", "Together these used 3.1 vCPU-minutes."]}}